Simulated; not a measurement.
{"formula": "Y8C4Bi", "space_group": "C2/m", "property": "Bader charges", "method": {"name": "r²SCAN, with Bader's analysis of the density", "program": "our DFT code", "known_error": "In our tests on over 100 crystals, our DFT code's and VASP's mean charges of an element differed by 0.01 e in the median, and by about 0.3 e at most, in perchlorates, where our DFT code's match a calculation with all the electrons."}, "notes": ["Sites are numbered by element in the order of the structure's list, and are given only where an element's atoms differ by 0.05 e or more.", "A Bader charge is not an oxidation state: in a salt it's usually smaller, and in an alloy it also counts how the atoms share the space.", "Our own script averages the atoms' charges, and gives any maximum of the density on a bond between two like atoms of a non-metal or metalloid to those atoms.", "Electrons between the atoms, as in an electride, count as an atom's unless the density has a maximum there.", "The values leave out spin–orbit coupling.", "The remaining notes are on the crystal's structure and ground state.", "r²SCAN can give a metal moments that are too large, or that the real one lacks, and can choose the wrong order."], "structure": {"cell": {"a": 17.699, "b": 3.701, "c": 12.469, "beta": 134.35}, "sites": [["Y", "4i", 0.0442, 0, 0.708], ["Y", "4i", 0.3084, 0, 0.9563], ["Y", "4i", 0.3475, 0, 0.6594], ["Y", "4i", 0.3482, 0, 0.392], ["C", "4i", 0.1542, 0, 0.4742], ["C", "4i", 0.3228, 0, 0.1667], ["Bi", "2a", 0, 0, 0]], "relaxed_in": "r²SCAN", "starting_structure": "a calculated one from the Alexandria database"}, "values": {"mean_charges_e": {"Y": 1.44, "C": -2.45, "Bi": -1.68}, "charges_of_unlike_sites_e": {"Y1": 1.25, "Y2": 1.57, "Y3": 1.57, "Y4": 1.36}, "mean_basin_volumes_Å3": {"Y": 19.1, "C": 22.0, "Bi": 50.9}}, "ground_state": {"method": "r²SCAN", "program": "our DFT code", "energy_above_hull_meV_per_atom": 67, "magnetic_order": "ferromagnetic"}, "run_times": {"this_property": ["Our DFT code, r²SCAN single point with Bader charges (13 atoms, 320 k-points, spin-polarised): 68 s on 16 vCPUs (AMD EPYC)."]}}